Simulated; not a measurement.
{"formula": "K5NaCl6", "space_group": "C2/m", "property": "band gap", "method": {"name": "HSE06, without phonons or spin–orbit coupling, but for the values that name the coupling", "program": "dft"}, "values": {"band_gap_eV": 6.53, "gap_type": "direct", "valence_top_at": "Γ", "conduction_bottom_at": "Γ", "least_direct_gap_eV": 6.53, "band_gap_with_spin_orbit_eV": 6.49}, "structure": {"cell": {"a": 7.516, "b": 13.01, "c": 7.505, "beta": 109.55}, "sites": [["K", "2a", 0, 0, 0], ["K", "4g", 0, 0.3302, 0], ["K", "4h", 0, 0.166, 0.5], ["Na", "2d", 0, 0.5, 0.5], ["Cl", "4i", 0.2644, 0, 0.7402], ["Cl", "8j", 0.2383, 0.3415, 0.7399]], "relaxed_in": "r²SCAN+rVV10", "starting_structure": "a calculated one from the Alexandria database"}, "ground_state": {"method": "r²SCAN+rVV10", "program": "dft", "energy_above_hull_meV_per_atom": 14, "band_gap_eV": 5.76, "magnetic_order": "none"}, "notes_on_the_results": {"notes": ["The gap with spin–orbit coupling is HSE06's, less the 0.04 eV that the coupling takes from the gap in r²SCAN on this structure."], "on_the_method": {"known_error": "In our tests on 19 halides to which it gave over 6 eV, HSE06 was 2 eV narrower than the measured gap on average."}}, "run_times": {"this_property": ["HSE06 single point with band energies (12 atoms, 3×3×3 k-mesh, bands at 5 k-points): 11 s on 16 vCPUs (AMD EPYC).", "r²SCAN single point, 2 runs (12 atoms): 5 s (3×3×3 k-mesh) and 16 s (5×5×5 k-mesh) on 4 vCPUs (AMD EPYC).", "r²SCAN single point with band energies (12 atoms, 3×3×3 k-mesh, bands at 76 k-points): 5 s on 16 vCPUs (AMD EPYC).", "r²SCAN single point with band energies (12 atoms, 3×3×3 k-mesh, bands at 5 k-points): 6 s on 4 vCPUs (AMD EPYC).", "r²SCAN+SOC single point with band energies (12 atoms, 3×3×3 k-mesh, with a search for the band edges over many further k-points): 6 s on 16 vCPUs (AMD EPYC).", "Together these used 7.7 vCPU-minutes.", "Of these, the runs added for a study of the band edges with spin–orbit coupling (methods run: r²SCAN, r²SCAN+SOC) used 4.7 vCPU-minutes.", "A calculation may also rest on runs that weren't added for it."]}}